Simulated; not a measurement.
{"material": "amorphous SiO₂/largely crystalline HfO₂ with an oxide layer of 75% Ti and 25% Mo", "family": "dipole layers between amorphous silica and largely crystalline hafnia", "design": {"dopant": "Ti", "codopant": "Mo", "share": 25}, "added_cations_1e14_per_cm2": {"Mo": 1.81, "Ti": 5.44}, "method": "Learned potentials made this structure. NEP89 quenched the two films, and PET-MAD relaxed them, and then, with every mass set to 25 u, melted the middle of the stack at 5000 K, held it at 3200 K for 4.5 ps, cooled it to 1400 K in 9 ps and then to 100 K, and relaxed it. r²SCAN at 500 eV (PAW, Γ point, dipole correction) then relaxed it for up to 12 steps, towards 0.12 eV/Å. Atoms tagged 0 stayed where the potentials put them, and those tagged 2 moved as one body. The undoped stacks' and crystalline oxides' values were calculated beforehand in the DFT code, with the same PAW files. A threshold shift is the vacuum step of a blank, which is the same stack with a layer of HfO₂, less this stack's.", "check_against_measurements": "This method missed its check: for six elements, differences between mean shifts were 0.32 V off, where 0.25 was allowed and predicting no change gives 0.44. That supports a large change's direction, and not its size. The other quantities are unchecked. No measured shift was compared for Mo. Measured with Ti alone, in other stacks: about +0.25 V for 1 nm of its oxide (Maeng et al., Applied Physics Letters 96, 082905, 2010).", "limits": "There is no silicon channel, gate metal or fixed charge, and the layer was put at the interface by hand. The potentials have no explicit long-range electrostatics. PET-MAD's energies favour large dipoles more than r²SCAN's do, so it probably exaggerates differences between layers. The slab's free faces can set its gap. The melt's height is fixed by an assumed volume for each oxide, which the added thickness mostly repeats.", "note": "This is one small glass. Its step scatters from glass to glass by 0.6 to 1.2 V, depending on the layer, so only the mean of many is a prediction. A state's shares are as the DFT code divides it among the atoms, and another division would give other shares.", "zero_of_the_shifts": "The blank only adds HfO₂ to HfO₂, which should shift nothing, yet its vacuum step lies 0.26 ± 0.05 V from that of the stack with no layer, for an unknown cause. So the zero of these shifts is unsure by about that much, and those from the blank were mostly more negative than the measured ones. This layer's mean shift is negative from the blank and positive from the stack with no layer, so the calculation doesn't show which way it moves a threshold.", "threshold_shift_of_all_cells_V": {"mean": -0.128, "standard_error": 0.061, "cells": 125, "mean_from_the_stack_with_no_layer": 0.131}, "r2SCAN": {"vacuum_step_hafnia_less_silica_eV": -1.593, "slab_gap_eV": 2.68, "highest_filled_state_shares": {"O": 0.96, "Si": 0.0, "Hf": 0.04, "Ti": 0.0, "Mo": 0.0}, "lowest_empty_state_shares": {"O": 0.36, "Si": 0.0, "Hf": 0.02, "Ti": 0.07, "Mo": 0.55}, "threshold_shift_V": -0.03, "largest_force_left_eV_per_angstrom": 0.309, "dopants": {"Mo": {"effective_coordination_number": 4.26, "oxygen_bond_angstrom": 1.807, "share_of_its_oxygens_on_Si": 0.1, "share_of_its_oxygens_on_Hf": 0.6}, "Ti": {"effective_coordination_number": 4.47, "oxygen_bond_angstrom": 1.868, "share_of_its_oxygens_on_Si": 0.31, "share_of_its_oxygens_on_Hf": 0.58}}, "Si_O_Si_bridges": 41, "oxygens_on_one_Si": 14, "O_O_bonds": 0}, "structure_from_the_learned_potentials": {"cell_angstrom": [10.5, 10.5, 29.0], "elements": "O Si O Si O O O Si Si Si Si O O O O O O O Si O O O O O O O O Si Si O O O Si Si Si Si O O O O O Si O Si Si O O Si O O O Si Si Si O O Si O O O O O O O O O O Si Si O O Si O O O O Hf O Hf O Hf O O O O O O O Hf O O O O Hf O Hf Hf Hf Hf Hf O O O O O O O O Hf Hf O O O O O O O O Hf Hf O O Hf O Hf O O Hf O Hf O Hf O O Hf O Hf O Hf Hf O Hf O O O Ti O O Mo O O Ti Ti O O O O O Ti O O Ti O O O Mo O O Ti O", "tags": "11100011011101111000110011011101001011001111000111100000000100000100000112211211111112122112122122112222121111211122211212222222211211212212112211111111111111111111111111", "positions_angstrom": [[1.6, 9.777, 16.662], [3.506, 2.315, 11.836], [6.881, 2.584, 9.794], [8.991, 2.382, 6.199], [5.299, 9.043, 7.098], [9.316, 6.219, 5.113], [0.851, 3.202, 13.697], [8.823, 0.763, 11.492], [4.609, 7.704, 7.681], [0.835, 5.648, 9.972], [6.603, 2.513, 11.398], [1.903, 9.887, 9.736], [9.418, 9.768, 7.46], [3.089, 1.348, 13.068], [6.96, 5.672, 9.596], [5.108, 6.189, 11.525], [4.358, 5.066, 9.387], [3.86, 3.095, 7.986], [1.38, 1.75, 6.558], [6.755, 5.609, 5.106], [3.364, 3.882, 12.25], [4.909, 7.57, 9.275], [10.026, 8.776, 5.112], [5.055, 3.831, 5.847], [7.074, 3.884, 12.117], [8.783, 0.845, 9.842], [8.08, 2.36, 7.553], [5.425, 6.145, 9.937], [1.36, 6.92, 12.616], [1.558, 8.284, 11.732], [10.437, 7.407, 7.311], [7.332, 1.179, 11.995], [5.292, 5.45, 5.779], [2.692, 6.386, 6.13], [2.58, 0.77, 9.243], [8.342, 5.941, 8.739], [2.345, 0.833, 18.513], [9.775, 5.542, 9.455], [0.071, 2.704, 6.471], [8.96, 0.892, 5.494], [1.801, 4.425, 9.49], [9.858, 2.589, 13.634], [0.758, 5.783, 11.601], [1.281, 8.486, 10.164], [9.948, 10.167, 5.962], [8.339, 5.241, 7.298], [8.464, 3.611, 5.28], [7.62, 1.486, 8.857], [9.259, 9.811, 12.065], [0.243, 7.358, 13.724], [5.068, 2.141, 11.573], [4.161, 2.634, 6.464], [5.199, 0.071, 7.613], [8.218, 5.172, 5.679], [0.951, 0.298, 5.96], [2.693, 2.35, 5.792], [10.4, 7.28, 5.68], [2.547, 5.174, 7.223], [3.906, 0.121, 8.591], [10.22, 8.644, 9.757], [8.208, 7.57, 8.58], [5.4, 6.366, 7.146], [3.919, 6.022, 5.096], [6.625, 0.3, 8.321], [1.715, 1.569, 8.121], [2.755, 1.787, 10.49], [4.995, 1.237, 6.487], [9.597, 8.398, 8.31], [3.162, 4.442, 8.551], [3.12, 7.67, 7.024], [1.366, 6.71, 5.278], [4.12, 4.242, 16.837], [1.488, 2.597, 16.404], [1.753, 9.685, 23.9], [1.754, 6.187, 23.904], [5.643, 5.206, 13.972], [4.108, 4.364, 19.748], [1.751, 2.684, 23.9], [8.967, 8.354, 13.363], [8.002, 2.577, 19.655], [3.879, 0.943, 19.803], [0.21, 4.934, 15.687], [10.271, 3.978, 18.074], [5.4, 2.871, 19.943], [2.813, 2.771, 20.062], [4.158, 4.437, 21.891], [1.631, 7.025, 9.495], [9.407, 4.443, 21.889], [2.904, 7.936, 23.476], [10.043, 6.151, 20.159], [0.163, 9.727, 20.212], [9.411, 7.935, 21.891], [4.975, 5.418, 17.63], [2.9, 0.935, 23.473], [6.678, 0.938, 22.087], [9.219, 4.31, 19.7], [0.318, 9.685, 22.371], [5.568, 6.187, 22.375], [1.606, 9.364, 18.712], [9.361, 8.017, 19.661], [9.404, 0.942, 21.888], [1.433, 4.437, 22.086], [9.444, 9.689, 23.839], [9.442, 2.69, 23.84], [4.927, 6.199, 20.261], [9.446, 6.187, 23.846], [5.453, 9.61, 20.344], [2.739, 6.433, 13.291], [8.99, 0.638, 16.379], [6.582, 2.217, 18.15], [6.682, 4.438, 22.085], [10.473, 8.316, 18.096], [9.681, 1.388, 14.722], [5.358, 8.165, 18.347], [4.154, 0.936, 21.89], [7.005, 6.186, 23.903], [4.195, 9.688, 23.848], [10.254, 1.022, 17.993], [1.37, 2.613, 18.434], [8.149, 0.937, 23.472], [7.76, 7.863, 18.402], [4.195, 6.184, 23.844], [8.154, 7.936, 23.475], [1.438, 7.936, 22.084], [2.9, 4.434, 23.474], [7.002, 2.689, 23.902], [6.685, 7.935, 22.086], [5.564, 2.688, 22.374], [7.004, 9.686, 23.901], [9.187, 0.882, 19.747], [7.87, 5.022, 18.241], [5.566, 9.686, 22.375], [8.075, 9.638, 20.161], [5.854, 7.85, 15.814], [0.315, 2.687, 22.371], [8.768, 3.748, 14.199], [8.152, 4.437, 23.474], [1.429, 0.936, 22.084], [8.972, 4.341, 16.402], [0.317, 6.188, 22.375], [7.795, 0.434, 18.163], [6.635, 6.528, 17.347], [4.16, 7.942, 21.893], [4.192, 2.686, 23.843], [1.923, 9.271, 14.178], [4.158, 7.986, 19.816], [1.568, 7.124, 16.08], [3.396, 4.479, 15.424], [5.903, 9.375, 14.949], [8.148, 6.568, 12.94], [0.05, 2.624, 20.205], [7.419, 5.04, 13.528], [1.574, 3.894, 15.225], [2.685, 7.614, 18.902], [8.09, 2.504, 16.69], [7.655, 5.72, 15.749], [7.148, 9.048, 13.691], [4.434, 10.474, 15.515], [3.407, 10.344, 14.008], [5.153, 3.007, 16.981], [3.038, 9.642, 20.176], [4.201, 5.38, 12.882], [2.94, 4.117, 18.026], [9.725, 1.976, 12.13], [9.572, 9.102, 15.324], [0.934, 8.576, 15.545], [4.714, 9.313, 13.389], [7.076, 10.423, 15.827], [6.598, 9.517, 18.914], [5.381, 0.624, 18.439]]}, "structure_after_r2SCAN": {"cell_angstrom": [10.5, 10.5, 29.0], "elements": "O Si O Si O O O Si Si Si Si O O O O O O O Si O O O O O O O O Si Si O O O Si Si Si Si O O O O O Si O Si Si O O Si O O O Si Si Si O O Si O O O O O O O O O O Si Si O O Si O O O O Hf O Hf O Hf O O O O O O O Hf O O O O Hf O Hf Hf Hf Hf Hf O O O O O O O O Hf Hf O O O O O O O O Hf Hf O O Hf O Hf O O Hf O Hf O Hf O O Hf O Hf O Hf Hf O Hf O O O Ti O O Mo O O Ti Ti O O O O O Ti O O Ti O O O Mo O O Ti O", "tags": "11100011011101111000110011011101001011001111000111100000000100000100000112211211111112122112122122112222121111211122211212222222211211212212112211111111111111111111111111", "positions_angstrom": [[0.502, 9.645, 16.584], [3.433, 2.238, 11.808], [6.887, 2.539, 9.818], [8.991, 2.382, 6.199], [5.299, 9.043, 7.098], [9.316, 6.219, 5.113], [0.676, 3.01, 13.716], [8.7, 0.564, 11.453], [4.609, 7.704, 7.681], [0.827, 5.585, 9.923], [6.475, 2.318, 11.377], [1.888, 9.793, 9.609], [9.418, 9.768, 7.46], [3.068, 1.425, 13.17], [6.962, 5.668, 9.596], [5.147, 6.191, 11.521], [4.342, 5.082, 9.392], [3.86, 3.095, 7.986], [1.38, 1.75, 6.558], [6.755, 5.609, 5.106], [3.374, 3.834, 12.101], [4.91, 7.572, 9.274], [10.026, 8.776, 5.112], [5.055, 3.831, 5.847], [6.829, 3.632, 12.236], [8.754, 0.755, 9.816], [8.08, 2.36, 7.553], [5.43, 6.147, 9.928], [1.382, 6.845, 12.53], [1.616, 8.221, 11.68], [10.437, 7.407, 7.311], [7.198, 0.964, 11.927], [5.292, 5.45, 5.779], [2.692, 6.386, 6.13], [2.546, 0.716, 9.226], [8.342, 5.941, 8.739], [2.138, 0.386, 18.318], [9.762, 5.509, 9.445], [0.071, 2.704, 6.471], [8.96, 0.892, 5.494], [1.79, 4.359, 9.46], [9.726, 2.297, 13.667], [0.768, 5.708, 11.551], [1.293, 8.416, 10.114], [9.948, 10.167, 5.962], [8.339, 5.241, 7.298], [8.464, 3.611, 5.28], [7.625, 1.469, 8.847], [9.052, 9.582, 11.997], [0.198, 7.283, 13.592], [4.943, 1.903, 11.416], [4.161, 2.634, 6.464], [5.199, 0.071, 7.613], [8.218, 5.172, 5.679], [0.951, 0.298, 5.96], [2.693, 2.35, 5.792], [10.4, 7.28, 5.68], [2.547, 5.174, 7.223], [3.906, 0.121, 8.591], [10.219, 8.58, 9.768], [8.208, 7.57, 8.58], [5.4, 6.366, 7.146], [3.919, 6.022, 5.096], [6.625, 0.3, 8.321], [1.715, 1.569, 8.121], [2.593, 1.654, 10.544], [4.995, 1.237, 6.487], [9.597, 8.398, 8.31], [3.162, 4.442, 8.551], [3.12, 7.67, 7.024], [1.366, 6.71, 5.278], [3.938, 3.862, 16.801], [1.11, 2.278, 16.388], [1.326, 9.256, 23.896], [1.327, 5.758, 23.9], [5.479, 5.122, 14.016], [3.759, 3.881, 19.777], [1.324, 2.255, 23.896], [8.719, 8.05, 13.203], [7.652, 2.159, 19.577], [3.574, 0.478, 19.744], [0.024, 4.741, 15.766], [10.051, 3.633, 18.126], [5.04, 2.41, 19.942], [2.438, 2.29, 20.034], [3.731, 4.008, 21.887], [1.63, 6.954, 9.452], [8.98, 4.014, 21.886], [2.476, 7.507, 23.472], [9.682, 5.729, 20.202], [-0.214, 9.321, 20.197], [8.984, 7.506, 21.887], [4.761, 5.093, 17.49], [2.473, 0.506, 23.469], [6.251, 0.509, 22.083], [8.899, 3.901, 19.69], [-0.11, 9.256, 22.367], [5.141, 5.758, 22.371], [1.202, 8.985, 18.647], [9.001, 7.59, 19.689], [8.977, 0.512, 21.884], [1.006, 4.008, 22.082], [9.017, 9.26, 23.835], [9.015, 2.26, 23.836], [4.498, 5.76, 20.243], [9.018, 5.758, 23.842], [5.025, 9.222, 20.316], [2.724, 6.376, 13.27], [9.0, 0.208, 16.34], [6.396, 1.754, 18.009], [6.255, 4.009, 22.081], [10.165, 7.795, 18.186], [9.622, 1.049, 14.702], [5.046, 7.732, 18.377], [3.727, 0.507, 21.886], [6.578, 5.757, 23.9], [3.768, 9.259, 23.844], [10.0, 0.733, 18.138], [1.059, 2.166, 18.42], [7.722, 0.508, 23.468], [7.443, 7.454, 18.424], [3.768, 5.755, 23.84], [7.727, 7.507, 23.471], [1.01, 7.507, 22.08], [2.473, 4.005, 23.47], [6.574, 2.26, 23.898], [6.258, 7.506, 22.082], [5.137, 2.259, 22.37], [6.576, 9.256, 23.897], [8.831, 0.48, 19.763], [7.624, 4.647, 18.19], [5.138, 9.257, 22.371], [7.671, 9.256, 20.171], [5.842, 7.753, 15.891], [-0.112, 2.258, 22.367], [8.612, 3.4, 14.262], [7.725, 4.008, 23.47], [1.002, 0.507, 22.08], [8.806, 3.983, 16.423], [-0.11, 5.759, 22.371], [7.582, -0.075, 18.009], [6.401, 6.176, 17.255], [3.733, 7.513, 21.889], [3.764, 2.257, 23.839], [1.805, 9.342, 14.205], [3.778, 7.575, 19.774], [1.548, 7.199, 16.029], [3.183, 4.109, 15.41], [5.828, 9.18, 14.849], [8.124, 6.15, 12.93], [-0.329, 2.223, 20.24], [7.275, 4.765, 13.637], [1.349, 3.64, 15.284], [2.353, 7.278, 18.767], [8.006, 2.093, 16.699], [7.469, 5.341, 15.697], [6.842, 8.506, 13.501], [4.358, 10.238, 15.529], [3.358, 10.351, 14.016], [5.007, 2.647, 16.884], [2.605, 9.243, 20.135], [4.185, 5.322, 12.798], [2.772, 3.642, 17.981], [9.601, 1.734, 12.149], [9.231, 8.703, 15.079], [0.695, 8.422, 15.272], [4.595, 9.357, 13.278], [7.057, 10.284, 15.454], [6.274, 9.103, 18.901], [5.157, 0.207, 18.406]]}, "run_times": ["melt and quench of 2 cells with the learned potential PET-MAD, 64 runs (170 atoms): 2,052 to 5,872 s each on 4 vCPUs (AMD EPYC, Intel Xeon).", "r²SCAN relaxation, 127 runs (170 atoms): 117 to 719 s each on 16 vCPUs (AMD EPYC, Intel Xeon).", "HSE06 single point, 4 runs (170 atoms): 478 to 1,026 s each on 16 vCPUs (AMD EPYC, Intel Xeon)."]}